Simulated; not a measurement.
{"formula": "C9H6F3NOS", "space_group": "P2_1", "property": "orbital make-up of the electronic states", "method": {"name": "r²SCAN+rVV10, with Löwdin's projections of the states", "program": "our DFT code", "known_error": "In our tests on 61 crystals, our DFT code and VASP agreed within 0.05 eV on a centre and 1 point on a share nine times in ten, but another choice of orbitals often changes a share by 10 to 60% of itself, and typically moves a centre by 0.1 eV, or by 0.3 for an early metal's d and 0.7 for a metal's p."}, "notes": ["Our DFT code projects the states on free atoms' orbitals, made orthogonal by Löwdin's method, and our own script averages over energy, so counts and shares are approximate.", "A shell's centre is the mean energy of the middle 80% of its filled states, over all its element's atoms, and its marks are the means around their 10% and 90% points. Its count includes its share of the bonds, so a formally empty shell has one too.", "What a shell has below the lowest energy that is counted, as in the 2s bands of N, O and F, is left out, so its count can be short.", "Energies are from the valence-band top, and states are counted down to −12 eV. A shell may have gaps between its marks, so its centre is a mean and needn't be a level. Weight in a distant band can pull a mark far out, and the centre too.", "The shares of the highest filled and the lowest empty state are means over any states that are degenerate with them. Those within 0.3 eV can differ, since a flatter band nearby can outweigh that state.", "The rest of the states lies in shells that aren't named, such as most elements' outer s, or in no orbital, as between the atoms.", "The remaining notes are on the crystal's structure and ground state.", "In a crystal of molecules, the gap in r²SCAN+rVV10 was typically 35 to 45% narrower than by G₀W₀ in our tests."], "structure": {"cell": {"a": 8.86, "b": 5.373, "c": 9.929, "beta": 105.48}, "sites": [["C", "2a", 0.0326, 0, 0.3121], ["C", "2a", 0.1393, 0.5694, 0.9209], ["C", "2a", 0.1554, 0.0168, 0.4505], ["C", "2a", 0.1704, 0.3555, 0.85], ["C", "2a", 0.2312, 0.6321, 0.0534], ["C", "2a", 0.3006, 0.8671, 0.445], ["C", "2a", 0.2943, 0.1987, 0.9149], ["C", "2a", 0.3535, 0.4744, 0.1157], ["C", "2a", 0.3843, 0.2594, 0.0477], ["H", "2a", 0.0818, 0.0674, 0.6153], ["H", "2a", 0.194, 0.2107, 0.4684], ["H", "2a", 0.2076, 0.7981, 0.1061], ["H", "2a", 0.3176, 0.0336, 0.8611], ["H", "2a", 0.4258, 0.5182, 0.2192], ["H", "2a", 0.4802, 0.1384, 0.0994], ["O", "2a", 0.1014, 0.9225, 0.5595], ["N", "2a", 0.0708, 0.3232, 0.7183], ["S", "2a", 0.0209, 0.2229, 0.1835], ["F", "2a", 0.2684, 0.6235, 0.4223], ["F", "2a", 0.3612, 0.9484, 0.3421], ["F", "2a", 0.4131, 0.8864, 0.5653]], "relaxed_in": "r²SCAN+rVV10", "starting_structure": "a measured one from the Crystallography Open Database"}, "values": {"filled_shells": {"C 2p": {"electrons_per_atom": 2.6, "centre_eV": -5.02, "lower_mark_eV": -9.7, "upper_mark_eV": -0.8}, "H 1s": {"electrons_per_atom": 0.6, "centre_eV": -5.65, "lower_mark_eV": -9.6, "upper_mark_eV": -2.8}, "O 2p": {"electrons_per_atom": 4.7, "centre_eV": -3.55, "lower_mark_eV": -8.1, "upper_mark_eV": -1.1}, "N 2p": {"electrons_per_atom": 3.5, "centre_eV": -3.94, "lower_mark_eV": -9.1, "upper_mark_eV": -1.1}, "S 3p": {"electrons_per_atom": 3.8, "centre_eV": -3.29, "lower_mark_eV": -7.3, "upper_mark_eV": -0.5}, "F 2p": {"electrons_per_atom": 5.2, "centre_eV": -6.07, "lower_mark_eV": -9.8, "upper_mark_eV": -4.3}}, "shares_within_0.3_eV_of_the_valence_band_top_percent": {"C 2p": 70, "S 3p": 20, "N 2p": 8, "O 2p": 1, "the rest": 1}, "shares_within_0.3_eV_of_the_conduction_band_bottom_percent": {"C 2p": 67, "N 2p": 13, "S 3p": 11, "O 2p": 1, "H 1s": 1, "F 2p": 1, "the rest": 6}, "shares_of_the_highest_filled_state_percent": {"C 2p": 68, "S 3p": 22, "N 2p": 8, "O 2p": 1, "the rest": 1}, "shares_of_the_lowest_empty_state_percent": {"C 2p": 68, "N 2p": 12, "S 3p": 11, "O 2p": 1, "H 1s": 1, "F 2p": 1, "the rest": 6}}, "ground_state": {"method": "r²SCAN+rVV10", "program": "our DFT code", "energy_above_hull_meV_per_atom": 281, "magnetic_order": "none"}, "notes_on_the_results": {"notes": ["The remaining notes are on the crystal's structure and ground state.", "Its volume ends 8% smaller than in the measured structure from which it began. The calculation leaves out thermal and zero-point expansion."]}, "run_times": {"this_property": ["Our DFT code, r²SCAN+rVV10 single point with density of states (42 atoms, 45 k-points, 462-point k-mesh for the density of states): 95 s on 16 vCPUs (AMD EPYC)."]}}